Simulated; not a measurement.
{"formula": "RuOClF", "space_group": "Imm2", "property": "band gap", "method": {"name": "HSE06, without phonons or spin–orbit coupling", "program": "dft", "known_error": "In our one test on a magnet of a 4d or 5d metal HSE06's gap was about 2 eV wider than the measured one, and in 44 magnetic insulators of 3d metals it missed by 0.7 eV on average."}, "notes": ["Whether the gap is direct is judged in the zone of the magnetic cell, which is twice as large as the crystal's primitive cell and folds its bands.", "An atomic sphere holds only a third to three quarters of a 4d or 5d ion's spin.", "The remaining notes are on the crystal's structure and ground state.", "r²SCAN+rVV10 can choose the wrong magnetic order, or give one to a crystal that really has none."], "caution": "The crystal's structure or ground state is in some doubt; see the notes after the results.", "values": {"band_gap_eV": 2.22, "gap_type": "indirect", "least_direct_gap_eV": 2.27, "sizes_of_the_largest_moments_within_atomic_spheres_μB": {"Ru": 0.79}}, "structure": {"cell": {"a": 3.34, "b": 3.649, "c": 9.752}, "sites": [["Ru", "2a", 0, 0, 0], ["O", "2b", 0, 0.5, 0.0063], ["Cl", "2b", 0, 0.5, 0.3372], ["F", "2b", 0, 0.5, 0.6317]], "relaxed_in": "r²SCAN+rVV10", "starting_structure": "a calculated one from the Open Quantum Materials Database"}, "ground_state": {"method": "r²SCAN+rVV10", "program": "dft", "energy_above_hull_meV_per_atom": 42, "band_gap_eV": 0.83, "magnetic_order": "antiferromagnetic"}, "notes_on_the_results": {"notes": ["The remaining notes are on the crystal's structure and ground state.", "The ground state leaves out spin–orbit coupling, which is strong on Ru, and can change or remove the moments, and with them the order and any gap."]}, "run_times": {"this_property": ["HSE06 single point with band energies (8 atoms, 80 k-points, bands at 6 k-points, spin-polarised): 46 s on 16 vCPUs (Intel Xeon)."]}}